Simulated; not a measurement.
{"formula": "Mg2ZnAs2", "space_group": "P3m1", "property": "phonon spectrum", "method": {"name": "harmonic phonons by finite displacements in r²SCAN", "program": "The DFT code for the forces and phonopy 4.13 for the interpolation, with our own scripts for the force constants and sums", "known_error": "In our tests of r²SCAN on insulators without moments, the highest optical frequency at Γ, without any longitudinal shift, was typically 1.3% from the measured one (91 crystals) and the entropy at 298 K 1.2% (62), with nine in ten within about 6 and 4%, but one soft polar mode was 30% too low."}, "notes": ["The force constants are from frozen waves at 8 distinct wavevectors, on a superlattice that is at least 13 Å across.", "The LO–TO splitting is from Born charges and ε∞ found by perturbation theory with r²SCAN.", "The optical frequencies at Γ are without the shift of the longitudinal modes.", "The sums over the modes are given whether or not the crystal survives to each temperature, and leave out anharmonicity and thermal expansion.", "An instability between the calculated wavevectors could be missed, as could a weak one to a uniform strain.", "The Debye temperature is that of a Debye spectrum with the same mean frequency, and can lie far from the usual one, which rests on the sound waves.", "The dispersion's lines are in the reciprocal axes of the conventional cell, and run from Γ up to the wave that doubles the primitive cell. A point with * is interpolated, which is least sure for the lowest branches, and can make a real mode imaginary. At ζ = 0 the longitudinal modes have their shift for that direction."], "values": {"has_imaginary_modes": false, "highest_frequency_cm-1": 324, "optical_frequencies_at_gamma_cm-1": [93, 93, 128, 151, 151, 171, 171, 172, 203, 292, 292, 308], "highest_longitudinal_frequency_at_gamma_cm-1": 317, "frequencies_at_zone_boundary_cm-1": {"A": [45, 45, 69, 69, 98, 137, 160, 161, 161, 172, 172, 263, 292, 292, 313], "M": [55, 82, 96, 98, 121, 143, 146, 158, 169, 179, 190, 211, 288, 293, 316], "L": [61, 67, 104, 114, 116, 140, 141, 145, 171, 179, 190, 202, 293, 294, 324]}, "dispersion_cm-1": {"(ζ, 0, 0)": {"ζ = 0": [0, 0, 0, 93, 97, 128, 151, 164, 171, 172, 203, 215, 292, 308, 317], "ζ = 1/8*": [29, 31, 60, 97, 109, 126, 149, 157, 170, 178, 194, 217, 292, 298, 319], "ζ = 1/4": [49, 57, 97, 101, 112, 133, 149, 152, 169, 177, 184, 218, 287, 292, 321], "ζ = 3/8*": [54, 77, 96, 98, 117, 136, 157, 157, 169, 169, 190, 215, 285, 292, 319], "ζ = 1/2": [55, 82, 96, 98, 121, 143, 146, 158, 169, 179, 190, 211, 288, 293, 316]}, "(ζ, ζ, 0)": {"ζ = 0": [0, 0, 0, 93, 97, 128, 151, 164, 171, 172, 203, 215, 292, 308, 317], "ζ = 1/6*": [60, 70, 96, 109, 116, 130, 146, 151, 171, 175, 186, 213, 284, 296, 316], "ζ = 1/4": [80, 84, 101, 116, 130, 136, 142, 161, 162, 180, 189, 198, 284, 298, 304], "ζ = 1/3*": [84, 86, 107, 120, 129, 142, 151, 161, 166, 173, 185, 188, 285, 295, 299], "ζ = 1/2": [55, 82, 96, 98, 121, 143, 146, 158, 169, 179, 190, 211, 288, 293, 316]}, "(0, 0, ζ)": {"ζ = 0": [0, 0, 0, 93, 93, 150, 151, 151, 171, 171, 173, 266, 292, 292, 309], "ζ = 1/8*": [14, 14, 32, 90, 90, 150, 153, 153, 171, 171, 171, 265, 292, 292, 310], "ζ = 1/4*": [28, 28, 62, 83, 83, 148, 157, 157, 167, 171, 171, 264, 292, 292, 311], "ζ = 3/8*": [39, 39, 74, 74, 86, 142, 160, 160, 162, 171, 171, 263, 292, 292, 312], "ζ = 1/2": [45, 45, 69, 69, 98, 137, 160, 161, 161, 172, 172, 263, 292, 292, 313]}}, "density_of_states": {"bin_width_cm-1": 20, "percent_of_modes": [0, 1, 3, 9, 8, 11, 9, 13, 13, 10, 4, 1, 0, 0, 13, 6, 1]}, "mean_frequency_cm-1": 168, "mean_frequency_by_element_cm-1": {"Mg": 210, "Zn": 125, "As": 149}, "debye_temperature_of_the_mean_frequency_K": 323, "widest_gap_cm-1": 17, "branch_groups": [{"branches": 12, "range_cm-1": [0, 266], "kinetic_energy_percent": {"As": 46, "Mg": 30, "Zn": 24}}, {"branches": 3, "range_cm-1": [283, 324], "kinetic_energy_percent": {"Mg": 80, "As": 17}}], "zero_point_energy_meV_per_atom": 31.3, "vibrational_free_energy_meV_per_atom": {"50 K": 31, "100 K": 27, "200 K": 8, "298 K": -22, "600 K": -157, "1000 K": -395}, "vibrational_entropy_J_per_K_mol_atoms": {"50 K": 3.4, "100 K": 11.4, "200 K": 24.7, "298 K": 33.7, "600 K": 50.6, "1000 K": 63.2}, "isochoric_heat_capacity_J_per_K_mol_atoms": {"50 K": 7.3, "100 K": 15.8, "200 K": 21.7, "298 K": 23.4, "600 K": 24.5, "1000 K": 24.8}, "isochoric_specific_heat_at_298_K_J_per_g_K": 0.443, "mean_on_site_force_constant_N_per_m": {"Mg": 72, "Zn": 71, "As": 116}, "rms_displacement_along_one_axis_at_298_K_Å": {"Mg": 0.117, "Zn": 0.112, "As": 0.094}, "rms_displacement_along_one_axis_at_0_K_Å": {"Mg": 0.064, "Zn": 0.05, "As": 0.043}, "rms_displacement_by_axis_at_298_K_Å": {"Mg": {"c": 0.113, "perpendicular to c": 0.119}, "Zn": {"c": 0.125, "perpendicular to c": 0.106}, "As": {"c": 0.095, "perpendicular to c": 0.094}}}, "structure": {"cell": {"a": 4.142, "c": 6.735}, "sites": [["Mg", "1a", 0, 0, 0], ["Mg", "1b", "1/3", "2/3", 0.3626], ["Zn", "1c", "2/3", "1/3", 0.7362], ["As", "1a", 0, 0, 0.6083], ["As", "1c", "2/3", "1/3", 0.1384]], "relaxed_in": "r²SCAN", "starting_structure": "a calculated one from the Materials Project"}, "ground_state": {"method": "r²SCAN", "program": "dft", "energy_above_hull_meV_per_atom": 9, "magnetic_order": "none"}, "notes_on_the_results": {"notes": ["The zone's boundary is listed only where a wave doubles the cell. The softest mode there has 64% of its kinetic energy on As, 20% on Zn and 17% on Mg, and moves the atoms mostly perpendicular to c.", "The remaining notes are on the crystal's structure and ground state.", "At its size, the gap in r²SCAN is typically 20 to 40% too narrow, by our tests, and can be under half the real one."]}, "run_times": {"this_property": ["r²SCAN single point, 36 runs: from 14 s (5 atoms, 288 k-points) to 44 s (10 atoms, 144 k-points) on 4 vCPUs (AMD EPYC), summing to 19 min.", "r²SCAN single point, 36 runs (20 atoms, 72 k-points): 12 to 36 s each on 16 vCPUs, summing to 12 min.", "r²SCAN DFPT permittivity and Born charges with their ground state (5 atoms, 288 k-points, 1,536-point k-mesh for the density and further k-points of its own for the field's response): 3.2 min on 4 vCPUs (Intel Xeon Platinum 8488C).", "phonopy, phonon spectrum and thermal properties from given force constants (5 atoms): 2 s on 4 vCPUs (AMD EPYC).", "phonopy, phonon density of states from given force constants (5 atoms): 2 s on 4 vCPUs (AMD EPYC).", "phonopy, phonon dispersion from given force constants (5 atoms): 1 s on 4 vCPUs (AMD EPYC).", "Together these used 4.6 vCPU-hours."]}}